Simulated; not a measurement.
{"formula": "SrFeO2", "space_group": "P4/mmm", "property": "refractive index and optical absorption", "method": {"name": "r²SCAN+U by independent particles, moved to HSE06's gap, without excitons, local fields, phonons or spin–orbit coupling", "program": "dft", "known_error": "We have no test on magnets, and in our tests on 54 other crystals with direct gaps over 1.2 eV, it missed the refractive index measured below the gap by 3% on average."}, "notes": ["In a magnet one shift for all transitions is crude, and those within an ion's own shell, which colour many such crystals, are missing.", "The onsets share the error of HSE06's gap. In our tests on 44 magnetic insulators of 3d metals, HSE06 missed the measured gap, mostly an edge of absorption, by 0.7 eV on average, and was usually too wide.", "The remaining notes are on the crystal's structure and ground state.", "In our tests on oxides, the gap in r²SCAN with a U missed measured ones by 0.5 eV on average, and was about as often too wide as too narrow.", "r²SCAN+U can choose the wrong magnetic order, or give one to a crystal that really has none."], "caution": "The crystal's structure or ground state is in some doubt; see the notes after the results.", "values": {"refractive_index_at_long_wavelengths": 2.17, "electronic_permittivity": 4.72, "refractive_index_at_589_nm": 2.41, "refractive_index_at_589_nm_by_polarisation": {"across c": 2.2, "along c": 2.79}, "birefringence_at_long_wavelengths": 0.199, "birefringence_at_589_nm": 0.587, "abbe_number": null, "onset_of_direct_absorption_at_1_per_μm_eV": 2.17, "onset_above_band_gap_eV": 0.29, "onset_of_direct_absorption_at_10_per_μm_eV": 3.54, "direct_absorption_at_589_nm_per_μm": 0, "efficiency_of_an_ideal_solar_cell_0.5_μm_thick_by_direct_absorption_percent": 15.9}, "structure": {"cell": {"a": 4.006, "c": 3.456}, "sites": [["Sr", "1a", 0, 0, 0], ["Fe", "1d", 0.5, 0.5, 0.5], ["O", "2e", 0, 0.5, 0.5]], "relaxed_in": "r²SCAN+U (U = 2.5 eV on Fe)", "starting_structure": "a measured one from the Crystallography Open Database"}, "ground_state": {"method": "r²SCAN+U", "program": "dft", "energy_above_hull_meV_per_atom": 26, "magnetic_order": "antiferromagnetic"}, "notes_on_the_results": {"notes": ["Every transition is moved up by 0.34 eV, which makes the least direct gap 2.17 eV, as in HSE06. The band gap in HSE06 is 1.88 eV, and without phonons nothing is absorbed between the two.", "The transition across r²SCAN+U's least direct gap is allowed: its Kane energy 2|p|²/m is 2.32 eV, as a mean over polarisations (0.00 across c and 7.0 along c).", "Some polarisation reaches 1 per μm at 2.17 eV, and at 3.39 eV all of them do, a spread of 1.22 eV. By axis, it is first reached at 3.39 eV across c and 2.17 eV along c.", "Up to 9 eV, the mean ε₂, smoothed, has peaks of 3.4 at 4.4 eV and 5.8 at 5.2 eV.", "The mean index rises by 0.0724 from 656 to 486 nm, for an Abbe number of 19.5, which doesn't count, since the crystal absorbs at or near those wavelengths.", "Sunlight (AM1.5G) offers 17.4 mA/cm² above the band gap of 1.88 eV, of which a film 500 nm thick on a mirror, with no reflection at its front, absorbs 11.0 by direct transitions. With only the radiative loss of a perfect absorber with that gap, a film's efficiency would be 15.9%.", "The remaining notes are on the crystal's structure and ground state.", "The lowest calculated mixture of competing phases rests on the fitted energy of Fe, with which that metal's compounds are usually off by 0.1 eV for each of its atoms, and seldom by over 0.3. Alloys and other metal-rich compounds of Fe are left out in r²SCAN+U, and one of them might lower the mixture."]}, "run_times": {"this_property": ["HSE06 single point with band energies (8 atoms, 75 k-points, bands at 2 k-points, spin-polarised): 13 s on 16 vCPUs (AMD EPYC).", "r²SCAN+U single point with independent-particle optics, 2 runs (8 atoms, 7×7×7 k-mesh, spin-polarised): 12 s (1 k-point for the optics, 33 empty bands) and 2.3 min (45 empty bands) on 4 vCPUs (AMD EPYC).", "Together these used 13 vCPU-minutes."]}}